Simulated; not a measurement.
{"formula": "CaSiN2", "space_group": "Pbca", "property": "point defect", "of": {"defect": "O on N's site", "site": ["N", "8c", 0.1953, 0.5732, 0.4091]}, "method": {"name": "HSE06 supercell at one k-point, with the atoms held where r²SCAN left them after a search in PBEsol, and corrected for its size", "program": "VASP 6.6.1, with our DFT code for the band gap and the permittivities, and pydefect 0.10.1 for the correction", "known_error": "Twenty donors' levels were 0.13 eV from measured ones on average, but the eight deeper than 0.1 eV were 0.3 off and the worst 1.2."}, "notes": ["Only the nearest neighbours are listed, so longer bonds may be left out.", "The remaining notes are on the crystal's structure and ground state.", "A real form can lie above another if it is made at high pressure or temperature. DFT can also misrank two forms, as r²SCAN puts rutile above anatase, and hcp Co above bcc.", "The gap in r²SCAN is typically 20 to 30% too narrow, by our tests."], "caution": "Some of these results are doubtful; see the notes after them.", "structure": {"cell": {"a": 5.121, "b": 10.196, "c": 14.788}, "sites": [["Ca", "8c", 0.1521, 0.2257, 0.1875], ["Ca", "8c", 0.241, 0.509, 0.5651], ["Si", "8c", 0.1837, 0.23, 0.4373], ["Si", "8c", 0.2272, 0.5163, 0.812], ["N", "8c", 0.0949, 0.5232, 0.2156], ["N", "8c", 0.1486, 0.7231, 0.0354], ["N", "8c", 0.1953, 0.5732, 0.4091], ["N", "8c", 0.2234, 0.1799, 0.8382]], "relaxed_in": "r²SCAN", "starting_structure": "a measured one from the Crystallography Open Database"}, "values": {"host_band_gap_eV": 4.75, "stable_charges": null, "transition_levels": [{"charges": "+1/-1", "above_valence_band_eV": null, "below_conduction_band_eV": null}]}, "ground_state": {"method": "r²SCAN", "program": "our DFT code", "energy_above_hull_meV_per_atom": 14, "magnetic_order": "none"}, "notes_on_the_results": {"notes": ["Charges from +1 to −1 were calculated, in a supercell of 128 atoms whose images lie 10.2 Å apart. There, at one mean-value k-point, away from Γ, VASP relaxed 13 defect structures with PBEsol, and then, with r²SCAN, the best at each charge that the defect held. A relaxation stops, often at its first step in the second functional, once it is predicted to gain under 4 meV more in the first or 8 meV in the second, and that gain is counted. One that runs out of steps may have up to 50 meV left. The size correction (after Kumagai and Oba) uses a static permittivity of 10.9 to 17.4 by axis. Of three sites it is on the one that is lowest at a charge of +1, by 0.02 and 0.03 eV in PBEsol. Its other charges were started only there, and on another site its levels may differ. Of the four sites that N has, only three were calculated.", "VASP then ran HSE06 on two of the defect's structures and on the perfect cell, with the atoms held. Those are the states that were stable in r²SCAN or might become so, and the hybrid hasn't tested any other charge. The valence-band top is the perfect cell's highest level, moved by r²SCAN's step from its k-point to the true top, and the gap of 4.7 eV is HSE06's by our DFT code.", "As the Fermi level rises through the gap, the defect's charge seems to go from +1 to −1. (+1/−1) isn't settled: at a charge of 0, the search for a trapped electron found only one that has at most a quarter of its orbital on any one atom, and whose depth this method can't give. Such a carrier can still be a small polaron that one atom shares with its neighbours. By r²SCAN or r²SCAN+rVV10, with the self-interaction taken out, most that we examined had over two thirds of their orbital on seven atoms. Whatever that state's energy, the charges +1 and −1 cross 3.89 eV above the valence-band top and 0.86 eV below the conduction-band bottom, so the donor level is at least that deep. The charge of −1 may not be stable at all, since the state at a charge of 0 may lie lower.", "Counting from the valence-band top, the study from r²SCAN's energies, in the same gap, has (+1/−1) unsettled at 3.89 eV.", "At a charge of +1, it has 2 Si at 1.77 to 1.80 Å and 2 Ca at 2.49 Å, where N had 2 Si at 1.76 Å and 2 Ca at 2.41 Å. At a charge of −1, it has 2 Si at 1.67 to 2.47 Å and 3 Ca at 2.14 to 2.52 Å, where N had 2 Si at 1.76 Å and 2 Ca at 2.41 Å, and lies 0.7 Å off the site, and one N atom has moved 0.8 Å away from the defect's site.", "HSE06 often makes so wide a gap too narrow, by a few tenths of an eV or, in the widest, by over 2 eV, so levels may lie further from one edge or both than is given, and one just inside the true gap may be missed.", "The remaining notes are on the crystal's structure and ground state.", "The crystal lies 14 meV per atom above another structure of this formula, one from our own calculations in space group P2_12_12_1."]}, "run_times": {"this_property": ["Our DFT code, r²SCAN single point (64 atoms, 16 k-points): 15 s on 16 vCPUs (AMD EPYC).", "Our DFT code, HSE06 single point with band energies (64 atoms, 8 k-points, bands at 1 k-point): 3.4 min on 32 vCPUs (AMD EPYC).", "Our DFT code, r²SCAN single point with band energies (64 atoms, 30 k-points, bands at 4 k-points): 25 s on 16 vCPUs (AMD EPYC).", "Our DFT code, r²SCAN DFPT Γ-point phonons, permittivity and Born charges with their ground state (64 atoms, 16 k-points, further k-points of its own for the field's response): 5.7 min on 16 vCPUs (AMD EPYC).", "pydefect, finite-size charge corrections, 20 runs: 2 to 8 s each on 4 vCPUs (AMD EPYC), summing to 68 s.", "Its runs, timed or not, include those on the perfect crystal, and the semilocal search for the defect's structures."]}}